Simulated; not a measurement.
{"formula": "Na2LiAlH6", "space_group": "Fm-3m", "property": "quasiparticle band gap", "method": {"name": "G₀W₀ from r²SCAN, without phonons or spin–orbit coupling", "program": "dft", "known_error": "In our tests on 44 semiconductors without heavy atoms, none an oxide, G₀W₀ from r²SCAN missed the measured band gap by 0.15 eV on average, and was more often too wide."}, "notes": ["Excitons absorb light below this gap: by some tens of meV in a covalent semiconductor, by up to several tenths of an eV in an oxide, and by 1 to 4 eV where molecular ions or separate groups, such as NO₂⁻ or VO₄³⁻, hold them.", "The DFT code gives the quasiparticle levels, and our own scripts extrapolate them in plane waves and k-points and interpolate them onto a denser mesh of k-points."], "structure": {"cell": {"a": 7.29}, "sites": [["Na", "8c", 0.25, 0.25, 0.25], ["Li", "4a", 0, 0, 0], ["Al", "4b", 0.5, 0.5, 0.5], ["H", "24e", 0.2617, 0, 0]], "relaxed_in": "r²SCAN", "starting_structure": "a calculated one from the Materials Project"}, "values": {"band_gap_eV": 5.45, "gap_type": "indirect", "valence_top_at": "X", "conduction_bottom_at": "Γ", "least_direct_gap_eV": 5.52, "least_direct_gap_at": "X", "numerical_error_eV": 0.06, "quasiparticle_weight_at_valence_top": 0.8, "quasiparticle_weight_at_conduction_bottom": 0.82, "gap_between_the_same_states_in_r²SCAN_eV": 3.37, "gap_between_the_same_states_with_bare_exchange_eV": 10.5}, "ground_state": {"method": "r²SCAN", "program": "dft", "energy_above_hull_meV_per_atom": 0, "band_gap_eV": 3.37, "magnetic_order": "none"}, "notes_on_the_results": {"notes": ["On 64 k-points, with the screening and the empty bands cut off at 100 eV, G₀W₀'s gap is an unconverged 5.26 eV. Extrapolating the mesh, from 27 and 64 points, changes that by −0.01 eV. Extrapolating the basis, by runs with harder PAW files and cutoffs of up to 400 eV on a coarser mesh, and by a remainder that is fitted to higher cutoffs in small cells, changes it by +0.19 eV. The numerical error is about ±0.06 eV, mostly from the basis."]}, "run_times": {"this_property": ["G₀W₀@r²SCAN quasiparticle energies with their ground state, 6 runs (10 atoms): from 6 s (2×2×2 k-mesh, 235 bands, 100 eV screening cutoff) to 92 s (2×2×2 k-mesh, 1,779 bands, 400 eV screening cutoff) on 4 vCPUs (Intel Xeon), summing to 2.7 min.", "r²SCAN single point with band energies (10 atoms, 5×5×5 k-mesh, bands at 3 k-points): 4 s on 4 vCPUs (Intel Xeon).", "Together these used 11 vCPU-minutes."]}}